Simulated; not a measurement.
{"series": "abstraction by a radical, as the face changes (reaction: H(g) + Cl* → HCl(g); crystal: diamond; cover of the other sites: H; other atom's group: H; at a surface C atom)", "what_changes": "the face", "about": "These values are gathered from the members' own records, and the series may have further members that aren't given here. A pair of members is compared in the methods that have both. The methods disagree on it if two put it in opposite orders, each by more than any stated margin, and it's otherwise too close to tell if one is within that margin. Signs are counted likewise. A percentage is null where the mean size is within the margin. Agreement between methods doesn't show that they're right.", "quantities": [{"quantity": "the largest rise on the whole way from the reactants to the products, any desorption included, in eV", "methods_and_checks": ["Plane-wave PAW DFT on slabs in the DFT code, with no zero-point terms. A learned potential proposed the structures, r²SCAN+rVV10 converged them, and any other method is a single point on those. This sort of step missed our check against measurements. Against 3 measured activation energies for an H atom to take hydrogen from silicon or diamond, with zero-point terms added and the lowest of our mechanisms for each, r²SCAN+rVV10 was off by 0.15 eV on average (131% of their mean size), and too low in each. Most of that error is diamond's, as silicon has almost no barrier. RPBE has no dispersion term, so can put a state that dispersion binds, as it does a large adsorbed molecule, far too high. The methods' agreement is therefore also counted without it. A value “on a cluster” is a hybrid's on the slab, corrected to the named method on a cluster that is cut from it, and so isn't independent of that hybrid's."], "members": [{"member": "(001)-2×1", "r²SCAN+rVV10": 0.18, "CCSD(T) on a cluster": 0.3, "HSE06-D3(BJ)": 0.2, "rev-vdW-DF2": 0.18, "RPBE": 0.14, "ωB97M-V": 0.34}, {"member": "(110)", "note": "No saddle was found.", "r²SCAN+rVV10": 0.21, "CCSD(T) on a cluster": 0.22, "HSE06-D3(BJ)": 0.2, "rev-vdW-DF2": 0.2, "RPBE": 0.0, "ωB97M-V": 0.22}, {"member": "(111)", "note": "No saddle was found.", "r²SCAN+rVV10": 0.19, "CCSD(T) on a cluster": 0.21, "HSE06-D3(BJ)": 0.19, "rev-vdW-DF2": 0.19, "RPBE": 0.04, "ωB97M-V": 0.21}], "agreement": {"margin": 0.03, "all methods but CCSD(T) on a cluster and RPBE": {"on_each_member's_sign": {"agree": 3, "disagree": 0}, "on_each_pair's_order": {"agree": 0, "disagree": 0, "too_close_to_tell": 3}}, "all methods": {"on_each_member's_sign": {"agree": 2, "disagree": 0, "too_close_to_tell": 1}, "on_each_pair's_order": {"agree": 0, "disagree": 0, "too_close_to_tell": 3}}, "HSE06-D3(BJ) against r²SCAN+rVV10": {"on_each_member's_sign": {"agree": 3, "disagree": 0}, "on_each_pair's_order": {"agree": 0, "disagree": 0, "too_close_to_tell": 3}, "mean_difference": 0.00333, "mean_absolute_difference_as_percent_of_the_mean_size": 5.2, "mean_absolute_difference_in_changes_between_members_as_percent_of_their_mean_size": null}, "rev-vdW-DF2 against r²SCAN+rVV10": {"on_each_member's_sign": {"agree": 3, "disagree": 0}, "on_each_pair's_order": {"agree": 0, "disagree": 0, "too_close_to_tell": 3}, "mean_difference": -0.00333, "mean_absolute_difference_as_percent_of_the_mean_size": 1.7, "mean_absolute_difference_in_changes_between_members_as_percent_of_their_mean_size": null}, "ωB97M-V against r²SCAN+rVV10": {"on_each_member's_sign": {"agree": 3, "disagree": 0}, "on_each_pair's_order": {"agree": 0, "disagree": 0, "too_close_to_tell": 3}, "mean_difference": 0.0633, "mean_absolute_difference_as_percent_of_the_mean_size": 32.8, "mean_absolute_difference_in_changes_between_members_as_percent_of_their_mean_size": null}, "CCSD(T) on a cluster against r²SCAN+rVV10": {"on_each_member's_sign": {"agree": 3, "disagree": 0}, "on_each_pair's_order": {"agree": 0, "disagree": 0, "too_close_to_tell": 3}, "mean_difference": 0.05, "mean_absolute_difference_as_percent_of_the_mean_size": 25.9, "mean_absolute_difference_in_changes_between_members_as_percent_of_their_mean_size": null}, "RPBE against r²SCAN+rVV10": {"on_each_member's_sign": {"agree": 2, "disagree": 0, "too_close_to_tell": 1}, "on_each_pair's_order": {"agree": 0, "disagree": 0, "too_close_to_tell": 3}, "mean_difference": -0.133, "mean_absolute_difference_as_percent_of_the_mean_size": 69.0, "mean_absolute_difference_in_changes_between_members_as_percent_of_their_mean_size": null}}}, {"quantity": "the adsorption energy, in eV", "methods_and_checks": ["Plane-wave PAW DFT on slabs in the DFT code, with no zero-point terms. A learned potential proposed the structures, r²SCAN+rVV10 converged them, and any other method is a single point on those. This sort of step missed our check against measurements. Against 3 measured activation energies for an H atom to take hydrogen from silicon or diamond, with zero-point terms added and the lowest of our mechanisms for each, r²SCAN+rVV10 was off by 0.15 eV on average (131% of their mean size), and too low in each. Most of that error is diamond's, as silicon has almost no barrier. RPBE has no dispersion term, so can put a state that dispersion binds, as it does a large adsorbed molecule, far too high. The methods' agreement is therefore also counted without it. A value “on a cluster” is a hybrid's on the slab, corrected to the named method on a cluster that is cut from it, and so isn't independent of that hybrid's."], "members": [{"member": "(001)-2×1", "r²SCAN+rVV10": -0.09, "CCSD(T) on a cluster": 0.01, "HSE06-D3(BJ)": -0.02, "rev-vdW-DF2": -0.09, "RPBE": 0.08, "ωB97M-V": 0.04}, {"member": "(111)", "r²SCAN+rVV10": -0.05, "CCSD(T) on a cluster": 0.01, "HSE06-D3(BJ)": 0.0, "rev-vdW-DF2": -0.05, "RPBE": 0.04, "ωB97M-V": 0.06}], "agreement": {"margin": 0.03, "all methods but CCSD(T) on a cluster and RPBE": {"on_each_member's_sign": {"agree": 0, "disagree": 2}, "on_each_pair's_order": {"agree": 0, "disagree": 0, "too_close_to_tell": 1}}, "all methods": {"on_each_member's_sign": {"agree": 0, "disagree": 2}, "on_each_pair's_order": {"agree": 0, "disagree": 1}}, "HSE06-D3(BJ) against r²SCAN+rVV10": {"on_each_member's_sign": {"agree": 0, "disagree": 0, "too_close_to_tell": 2}, "on_each_pair's_order": {"agree": 0, "disagree": 0, "too_close_to_tell": 1}, "mean_difference": 0.06, "mean_absolute_difference_as_percent_of_the_mean_size": 85.7, "mean_absolute_difference_in_changes_between_members_as_percent_of_their_mean_size": 50.0}, "rev-vdW-DF2 against r²SCAN+rVV10": {"on_each_member's_sign": {"agree": 2, "disagree": 0}, "on_each_pair's_order": {"agree": 1, "disagree": 0}, "mean_difference": 0.0, "mean_absolute_difference_as_percent_of_the_mean_size": 0.0, "mean_absolute_difference_in_changes_between_members_as_percent_of_their_mean_size": 0.0}, "ωB97M-V against r²SCAN+rVV10": {"on_each_member's_sign": {"agree": 0, "disagree": 2}, "on_each_pair's_order": {"agree": 0, "disagree": 0, "too_close_to_tell": 1}, "mean_difference": 0.12, "mean_absolute_difference_as_percent_of_the_mean_size": 171.4, "mean_absolute_difference_in_changes_between_members_as_percent_of_their_mean_size": 50.0}, "CCSD(T) on a cluster against r²SCAN+rVV10": {"on_each_member's_sign": {"agree": 0, "disagree": 0, "too_close_to_tell": 2}, "on_each_pair's_order": {"agree": 0, "disagree": 0, "too_close_to_tell": 1}, "mean_difference": 0.08, "mean_absolute_difference_as_percent_of_the_mean_size": 114.3, "mean_absolute_difference_in_changes_between_members_as_percent_of_their_mean_size": 100.0}, "RPBE against r²SCAN+rVV10": {"on_each_member's_sign": {"agree": 0, "disagree": 2}, "on_each_pair's_order": {"agree": 0, "disagree": 1}, "mean_difference": 0.13, "mean_absolute_difference_as_percent_of_the_mean_size": 185.7, "mean_absolute_difference_in_changes_between_members_as_percent_of_their_mean_size": 200.0}}}, {"quantity": "the reaction energy, in eV", "methods_and_checks": ["Plane-wave PAW DFT on slabs in the DFT code, with no zero-point terms. A learned potential proposed the structures, r²SCAN+rVV10 converged them, and any other method is a single point on those. This sort of step missed our check against measurements. Against 3 measured activation energies for an H atom to take hydrogen from silicon or diamond, with zero-point terms added and the lowest of our mechanisms for each, r²SCAN+rVV10 was off by 0.15 eV on average (131% of their mean size), and too low in each. Most of that error is diamond's, as silicon has almost no barrier. RPBE has no dispersion term, so can put a state that dispersion binds, as it does a large adsorbed molecule, far too high. The methods' agreement is therefore also counted without it. A value “on a cluster” is a hybrid's on the slab, corrected to the named method on a cluster that is cut from it, and so isn't independent of that hybrid's."], "members": [{"member": "(001)-2×1", "r²SCAN+rVV10": -0.69, "CCSD(T) on a cluster": -0.51, "HSE06-D3(BJ)": -0.54, "rev-vdW-DF2": -0.65, "RPBE": -1.09, "ωB97M-V": -0.48}, {"member": "(110)", "r²SCAN+rVV10": -1.49, "CCSD(T) on a cluster": -1.32, "HSE06-D3(BJ)": -1.36, "rev-vdW-DF2": -1.43, "RPBE": -1.91, "ωB97M-V": -1.31}, {"member": "(111)", "r²SCAN+rVV10": -0.87, "CCSD(T) on a cluster": -0.66, "HSE06-D3(BJ)": -0.75, "rev-vdW-DF2": -0.85, "RPBE": -1.34, "ωB97M-V": -0.65}], "agreement": {"margin": 0.03, "all methods but CCSD(T) on a cluster and RPBE": {"on_each_member's_sign": {"agree": 3, "disagree": 0}, "on_each_pair's_order": {"agree": 3, "disagree": 0}}, "all methods": {"on_each_member's_sign": {"agree": 3, "disagree": 0}, "on_each_pair's_order": {"agree": 3, "disagree": 0}}, "HSE06-D3(BJ) against r²SCAN+rVV10": {"on_each_member's_sign": {"agree": 3, "disagree": 0}, "on_each_pair's_order": {"agree": 3, "disagree": 0}, "mean_difference": 0.133, "mean_absolute_difference_as_percent_of_the_mean_size": 13.1, "mean_absolute_difference_in_changes_between_members_as_percent_of_their_mean_size": 3.7}, "rev-vdW-DF2 against r²SCAN+rVV10": {"on_each_member's_sign": {"agree": 3, "disagree": 0}, "on_each_pair's_order": {"agree": 3, "disagree": 0}, "mean_difference": 0.04, "mean_absolute_difference_as_percent_of_the_mean_size": 3.9, "mean_absolute_difference_in_changes_between_members_as_percent_of_their_mean_size": 5.0}, "ωB97M-V against r²SCAN+rVV10": {"on_each_member's_sign": {"agree": 3, "disagree": 0}, "on_each_pair's_order": {"agree": 3, "disagree": 0}, "mean_difference": 0.203, "mean_absolute_difference_as_percent_of_the_mean_size": 20.0, "mean_absolute_difference_in_changes_between_members_as_percent_of_their_mean_size": 5.0}, "CCSD(T) on a cluster against r²SCAN+rVV10": {"on_each_member's_sign": {"agree": 3, "disagree": 0}, "on_each_pair's_order": {"agree": 3, "disagree": 0}, "mean_difference": 0.187, "mean_absolute_difference_as_percent_of_the_mean_size": 18.4, "mean_absolute_difference_in_changes_between_members_as_percent_of_their_mean_size": 5.0}, "RPBE against r²SCAN+rVV10": {"on_each_member's_sign": {"agree": 3, "disagree": 0}, "on_each_pair's_order": {"agree": 3, "disagree": 0}, "mean_difference": -0.43, "mean_absolute_difference_as_percent_of_the_mean_size": 42.3, "mean_absolute_difference_in_changes_between_members_as_percent_of_their_mean_size": 8.7}}}]}